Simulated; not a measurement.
{"formula": "Nb4Ni2C", "space_group": "Fd-3m", "property": "phonon spectrum", "method": {"name": "harmonic phonons by finite displacements in r²SCAN", "program": "The DFT code for the forces and phonopy 4.13 for the interpolation, with our own scripts for the force constants and sums", "known_error": "In our tests on crystals that r²SCAN makes metals without moments, the entropy at 298 K was typically 2% from the measured one and at worst 13% too low (13 crystals), the highest optical frequency at Γ, without any longitudinal shift, typically 4% and at worst 14% (14), and the zone's boundary wasn't tested."}, "notes": ["The force constants are from frozen waves at 3 distinct wavevectors, on a superlattice that is at least 16 Å across.", "The electrons are smeared by 0.15 eV, which weakens any anomaly that comes from the Fermi surface.", "The sums over the modes are given whether or not the crystal survives to each temperature, and leave out anharmonicity, thermal expansion and the electrons' part.", "The k-points can move a metal's low modes far: in our tests a denser mesh raised one by half in one metal, and made a large imaginary one real in another.", "An instability that the Fermi surface causes between the calculated wavevectors could be missed, as could a weak one to a uniform strain.", "The Debye temperature is that of a Debye spectrum with the same mean frequency, and can lie far from the usual one, which rests on the sound waves.", "The dispersion's lines are in the reciprocal axes of the conventional cell, and run from Γ up to the wave that doubles the primitive cell. A point with * is interpolated, which is least sure for the lowest branches, and can make a real mode imaginary."], "structure": {"origin_choice": 2, "cell": {"a": 11.66}, "sites": [["Nb", "16c", 0, 0, 0], ["Nb", "48f", 0.4414, 0.125, 0.125], ["Ni", "32e", 0.2038, 0.2038, 0.2038], ["C", "16d", 0.5, 0.5, 0.5]], "relaxed_in": "r²SCAN", "starting_structure": "a calculated one from the Materials Project"}, "values": {"has_imaginary_modes": false, "highest_frequency_cm-1": 658, "optical_frequencies_at_gamma_cm-1": [62, 62, 115, 115, 115, 118, 118, 118, 118, 118, 118, 120, 120, 136, 136, 138, 138, 138, 150, 150, 150, 152, 152, 152, 160, 160, 160, 173, 173, 173, 183, 189, 189, 189, 200, 200, 200, 200, 204, 204, 204, 204, 204, 204, 204, 207, 207, 210, 210, 210, 210, 210, 210, 221, 227, 227, 227, 229, 229, 229, 238, 238, 267, 267, 267, 278, 281, 281, 281, 592, 592, 592, 619, 619, 619, 645, 645, 645, 650, 658, 658], "frequencies_at_zone_boundary_cm-1": {"L": [72, 72, 76, 76, 98, 98, 100, 100, 112, 113, 113, 113, 120, 127, 127, 133, 134, 136, 136, 144, 145, 145, 151, 151, 157, 157, 161, 164, 164, 164, 164, 166, 167, 178, 178, 178, 187, 188, 196, 196, 196, 196, 199, 200, 200, 204, 204, 204, 210, 211, 211, 214, 214, 219, 221, 221, 223, 223, 224, 227, 228, 230, 230, 235, 235, 259, 269, 269, 275, 278, 278, 281, 589, 610, 610, 621, 626, 626, 630, 630, 631, 647, 652, 652], "X": [80, 80, 88, 88, 90, 90, 108, 108, 110, 110, 118, 118, 120, 120, 130, 130, 134, 134, 144, 144, 147, 147, 150, 150, 158, 158, 160, 160, 162, 162, 170, 170, 174, 174, 177, 177, 183, 183, 187, 187, 189, 189, 195, 195, 203, 203, 205, 205, 211, 211, 215, 215, 218, 218, 225, 225, 227, 227, 228, 228, 229, 229, 234, 234, 234, 234, 273, 273, 278, 278, 279, 279, 600, 600, 622, 622, 628, 628, 628, 628, 630, 630, 652, 652]}, "dispersion_cm-1": {"(ζ, 0, 0)": {"ζ = 0": [0, 0, 0, 62, 62, 115, 115, 115, 118, 118, 118, 118, 118, 118, 120, 120, 136, 136, 138, 138, 138, 150, 150, 150, 152, 152, 152, 160, 160, 160, 173, 173, 173, 183, 189, 189, 189, 200, 200, 200, 200, 204, 204, 204, 204, 204, 204, 204, 207, 207, 210, 210, 210, 210, 210, 210, 221, 227, 227, 227, 229, 229, 229, 238, 238, 267, 267, 267, 278, 281, 281, 281, 592, 592, 592, 619, 619, 619, 645, 645, 645, 650, 658, 658], "ζ = 1/2*": [47, 47, 70, 80, 87, 107, 107, 110, 110, 111, 115, 119, 121, 123, 123, 125, 125, 133, 133, 134, 149, 153, 153, 154, 154, 157, 161, 161, 162, 162, 174, 174, 174, 174, 182, 182, 189, 191, 191, 193, 199, 199, 200, 202, 202, 204, 204, 205, 205, 210, 212, 215, 215, 216, 216, 218, 219, 225, 226, 226, 229, 229, 230, 236, 237, 258, 270, 270, 279, 279, 279, 279, 596, 596, 604, 619, 619, 622, 639, 639, 641, 648, 648, 655], "ζ = 1": [80, 80, 88, 88, 90, 90, 108, 108, 110, 110, 118, 118, 120, 120, 130, 130, 134, 134, 144, 144, 147, 147, 150, 150, 158, 158, 160, 160, 162, 162, 170, 170, 174, 174, 177, 177, 183, 183, 187, 187, 189, 189, 195, 195, 203, 203, 205, 205, 211, 211, 215, 215, 218, 218, 225, 225, 227, 227, 228, 228, 229, 229, 234, 234, 234, 234, 273, 273, 278, 278, 279, 279, 600, 600, 622, 622, 628, 628, 628, 628, 630, 630, 652, 652]}, "(ζ, ζ, 0)": {"ζ = 0": [0, 0, 0, 62, 62, 115, 115, 115, 118, 118, 118, 118, 118, 118, 120, 120, 136, 136, 138, 138, 138, 150, 150, 150, 152, 152, 152, 160, 160, 160, 173, 173, 173, 183, 189, 189, 189, 200, 200, 200, 200, 204, 204, 204, 204, 204, 204, 204, 207, 207, 210, 210, 210, 210, 210, 210, 221, 227, 227, 227, 229, 229, 229, 238, 238, 267, 267, 267, 278, 281, 281, 281, 592, 592, 592, 619, 619, 619, 645, 645, 645, 650, 658, 658], "ζ = 1/2*": [63, 65, 81, 86, 98, 98, 104, 106, 107, 114, 114, 116, 120, 123, 124, 130, 131, 133, 137, 138, 148, 148, 152, 154, 154, 161, 162, 162, 164, 165, 166, 169, 171, 173, 177, 180, 186, 188, 191, 195, 195, 197, 200, 200, 201, 204, 206, 206, 208, 209, 213, 214, 218, 218, 220, 221, 221, 222, 225, 227, 228, 229, 230, 235, 236, 254, 269, 273, 276, 278, 278, 281, 595, 600, 611, 615, 622, 627, 630, 639, 641, 642, 649, 651], "ζ = 1": [80, 80, 88, 88, 90, 90, 108, 108, 110, 110, 118, 118, 120, 120, 130, 130, 134, 134, 144, 144, 147, 147, 150, 150, 158, 158, 160, 160, 162, 162, 170, 170, 174, 174, 177, 177, 183, 183, 187, 187, 189, 189, 195, 195, 203, 203, 205, 205, 211, 211, 215, 215, 218, 218, 225, 225, 227, 227, 228, 228, 229, 229, 234, 234, 234, 234, 273, 273, 278, 278, 279, 279, 600, 600, 622, 622, 628, 628, 628, 628, 630, 630, 652, 652]}, "(ζ, ζ, ζ)": {"ζ = 0": [0, 0, 0, 62, 62, 115, 115, 115, 118, 118, 118, 118, 118, 118, 120, 120, 136, 136, 138, 138, 138, 150, 150, 150, 152, 152, 152, 160, 160, 160, 173, 173, 173, 183, 189, 189, 189, 200, 200, 200, 200, 204, 204, 204, 204, 204, 204, 204, 207, 207, 210, 210, 210, 210, 210, 210, 221, 227, 227, 227, 229, 229, 229, 238, 238, 267, 267, 267, 278, 281, 281, 281, 592, 592, 592, 619, 619, 619, 645, 645, 645, 650, 658, 658], "ζ = 1/4*": [41, 41, 72, 72, 77, 105, 105, 113, 113, 115, 115, 115, 116, 125, 127, 127, 127, 130, 130, 142, 142, 149, 149, 154, 159, 159, 160, 160, 160, 164, 171, 171, 173, 178, 183, 183, 189, 195, 197, 197, 197, 200, 200, 201, 201, 203, 204, 204, 210, 211, 211, 212, 212, 213, 217, 217, 224, 225, 225, 226, 227, 228, 228, 237, 237, 264, 268, 268, 278, 280, 280, 280, 590, 600, 600, 619, 620, 620, 640, 642, 642, 647, 654, 654], "ζ = 1/2": [72, 72, 76, 76, 98, 98, 100, 100, 112, 113, 113, 113, 120, 127, 127, 133, 134, 136, 136, 144, 145, 145, 151, 151, 157, 157, 161, 164, 164, 164, 164, 166, 167, 178, 178, 178, 187, 188, 196, 196, 196, 196, 199, 200, 200, 204, 204, 204, 210, 211, 211, 214, 214, 219, 221, 221, 223, 223, 224, 227, 228, 230, 230, 235, 235, 259, 269, 269, 275, 278, 278, 281, 589, 610, 610, 621, 626, 626, 630, 630, 631, 647, 652, 652]}}, "density_of_states": {"bin_width_cm-1": 40, "percent_of_modes": [0, 3, 12, 17, 20, 26, 7, 1, 0, 0, 0, 0, 0, 0, 2, 9, 4]}, "mean_frequency_cm-1": 242, "mean_frequency_by_element_cm-1": {"Nb": 182, "Ni": 183, "C": 605}, "debye_temperature_of_the_mean_frequency_K": 465, "widest_gap_cm-1": 308, "branch_groups": [{"branches": 72, "range_cm-1": [0, 281], "kinetic_energy_percent": {"Nb": 66, "Ni": 33}}, {"branches": 12, "range_cm-1": [589, 658], "kinetic_energy_percent": {"C": 95}}], "zero_point_energy_meV_per_atom": 45.1, "vibrational_free_energy_meV_per_atom": {"50 K": 45, "100 K": 43, "200 K": 28, "298 K": 5, "600 K": -108, "1000 K": -316}, "vibrational_entropy_J_per_K_mol_atoms": {"50 K": 1.7, "100 K": 7.6, "200 K": 19.0, "298 K": 27.2, "600 K": 43.3, "1000 K": 55.8}, "isochoric_heat_capacity_J_per_K_mol_atoms": {"50 K": 4.6, "100 K": 12.8, "200 K": 19.3, "298 K": 21.8, "600 K": 24.0, "1000 K": 24.6}, "isochoric_specific_heat_at_298_K_J_per_g_K": 0.304, "mean_on_site_force_constant_N_per_m": {"Nb": 211, "Ni": 124, "C": 266}, "rms_displacement_along_one_axis_at_298_K_Å": {"Nb": 0.064, "Ni": 0.074, "C": 0.064}, "rms_displacement_along_one_axis_at_0_K_Å": {"Nb": 0.034, "Ni": 0.042, "C": 0.051}}, "ground_state": {"method": "r²SCAN", "program": "dft", "energy_above_hull_meV_per_atom": 0, "magnetic_order": "none"}, "notes_on_the_results": {"notes": ["The zone's boundary is listed only where a wave doubles the cell. The softest mode there has 63% of its kinetic energy on Nb and 37% on Ni, and moves the atoms mostly across the wavevector. Nb moves furthest."]}, "run_times": {"this_property": ["r²SCAN single point (28 atoms, 6×6×6 k-mesh): 35 s on 4 vCPUs (AMD EPYC).", "r²SCAN single point, 25 runs: from 75 s (28 atoms, 6×6×6 k-mesh) to 8.4 min (56 atoms, 108 k-points) on 16 vCPUs, summing to 73 min.", "phonopy, phonon spectrum and thermal properties from given force constants (28 atoms): 2 s on 4 vCPUs (AMD EPYC).", "phonopy, phonon density of states from given force constants (28 atoms): 2 s on 4 vCPUs (AMD EPYC).", "phonopy, phonon dispersion from given force constants (28 atoms): 3 s on 4 vCPUs (AMD EPYC).", "Together these used 19 vCPU-hours."]}}